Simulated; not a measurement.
{"formula": "Sr2GeS4", "space_group": "P2_1/m", "property": "large polarons", "method": {"name": "r²SCAN+rVV10, by Fröhlich's model and Feynman's solution of it, from the band masses, the Born charges and the vibrations at Γ, with the response to a field in r²SCAN", "program": "dft", "known_error": "In our tests on six simple semiconductors and halides, the electrons' coupling lay within 20% of the value that follows from measurements in five (listed by Devreese, arXiv:cond-mat/0004497) and was half of it in CuCl (whose measured phonon we took from memory), and holes, edges of d or f bands and compounds of Pb, Bi or Po weren't tested."}, "notes": ["The remaining notes are on the crystal's structure and ground state.", "The gap in r²SCAN+rVV10 is typically 20 to 30% too narrow, by our tests."], "caution": "Some of these results are doubtful; see the notes after them.", "values": {"electron_frohlich_coupling": null, "electron_polaron_binding_meV": null, "electron_polaron_mass_m_e": null, "hole_frohlich_coupling": null, "hole_polaron_binding_meV": null, "hole_polaron_mass_m_e": null, "mean_longitudinal_polar_phonon_meV": null}, "structure": {"cell": {"a": 6.69, "b": 6.666, "c": 8.205, "beta": 108.2}, "sites": [["Sr", "2e", 0.2214, 0.25, 0.0534], ["Sr", "2e", 0.267, 0.25, 0.5676], ["Ge", "2e", 0.7745, 0.25, 0.2003], ["S", "2e", 0.5814, 0.25, 0.375], ["S", "2e", 0.5991, 0.25, 0.9236], ["S", "4f", 0.0048, 0.0048, 0.7396]], "relaxed_in": "r²SCAN+rVV10", "starting_structure": "a calculated one from the Materials Project"}, "ground_state": {"method": "r²SCAN+rVV10", "program": "dft", "energy_above_hull_meV_per_atom": 0, "magnetic_order": "none"}, "notes_on_the_results": {"notes": ["A vibration at Γ is imaginary, at 43i cm⁻¹, so the crystal would distort. That vibration's kinetic energy is 66% S and 30% Sr. The model can't be solved with that vibration. ε∞, which doesn't depend on the vibrations, is 4.64."]}, "run_times": {"this_property": ["r²SCAN+rVV10 finite-difference Γ-point phonons with their ground state (14 atoms, 48 k-points): 8.3 min on 16 vCPUs (AMD EPYC).", "r²SCAN DFPT permittivity and Born charges with their ground state (14 atoms, 48 k-points, 64-point k-mesh for the field's response in a reduced basis): 97 s on 16 vCPUs (AMD EPYC).", "r²SCAN+rVV10 single point with band energies, 2 runs (14 atoms, 24 k-points, bands at 105 k-points): 17 s each on 16 vCPUs (Intel Xeon).", "r²SCAN+rVV10 single point with band energies, 2 runs (14 atoms, 24 k-points, bands at 5 k-points): 10 to 11 s each on 4 vCPUs (AMD EPYC).", "Together these used 2.8 vCPU-hours."]}}